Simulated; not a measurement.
{"formula": "Co2RuIr", "space_group": "I-4m2", "property": "Bader charges", "method": {"name": "r²SCAN, with Bader's analysis of the density", "program": "our DFT code", "known_error": "In our tests on over 100 crystals, our DFT code's and VASP's mean charges of an element differed by 0.01 e in the median, and by about 0.3 e at most, in perchlorates, where our DFT code's match a calculation with all the electrons."}, "notes": ["A Bader charge is not an oxidation state: in a salt it's usually smaller, and in an alloy it also counts how the atoms share the space.", "Our own script averages the atoms' charges, and gives any maximum of the density on a bond between two like atoms of a non-metal or metalloid to those atoms.", "Electrons between the atoms, as in an electride, count as an atom's unless the density has a maximum there.", "The values leave out spin–orbit coupling.", "The remaining notes are on the crystal's structure and ground state.", "r²SCAN puts the magnetic metals Cr, Fe and Co too low in energy beside many of their compounds, so one that has been made can seem unstable, most of all where that element is among its competing phases.", "r²SCAN can give a metal moments that are too large, or that the real one lacks, and can choose the wrong order."], "values": {"mean_charges_e": {"Co": 0.31, "Ru": 0.0, "Ir": -0.61}, "mean_basin_volumes_Å3": {"Co": 10.0, "Ru": 13.8, "Ir": 16.2}}, "structure": {"cell": {"a": 3.66, "c": 7.452}, "sites": [["Co", "2a", 0, 0, 0], ["Co", "2c", 0, 0.5, 0.25], ["Ru", "2b", 0, 0, 0.5], ["Ir", "2d", 0, 0.5, 0.75]], "relaxed_in": "r²SCAN", "starting_structure": "a calculated one from the Alexandria database"}, "ground_state": {"method": "r²SCAN", "program": "our DFT code", "energy_above_hull_meV_per_atom": 144, "magnetic_order": "ferromagnetic"}, "run_times": {"this_property": ["Our DFT code, r²SCAN single point with Bader charges (4 atoms, 4,800 k-points, spin-polarised): 3.1 min on 4 vCPUs (AMD EPYC)."]}}